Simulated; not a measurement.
{"formula": "AlTa7N8", "space_group": "Fm-3m", "property": "surface energy and work function", "of": {"face": "(3 1 1)", "terminations": ["2 N (out of 3 N), with AlTa (out of AlTa3) at 0.60 Å and 3 N at 1.22 Å beneath it as cut", "2 Ta (out of AlTa3), with N (out of 3 N) at 0.66 Å and N at 0.83 Å beneath it as cut"]}, "method": {"name": "r²SCAN on a slab", "program": "dft", "known_error": "In our r²SCAN tests, work functions were 0.2 eV too low on average and up to 0.7 (37 faces of 16 crystals), and five elements' mean surface energies within 21% of measurement; compounds' are untested."}, "notes": ["The surface stress is rough: in our test on one face of a metal, it went from 0.8 to 1.9 N/m with the mesh and the thickness.", "The cut isn't flat, but goes round some atoms.", "The slab's two sides differ, so its energy and stress are their means, and any pair of numbers is in the order of the terminations.", "The slab is bare and stoichiometric. A learned potential (PET-OMat) chose its cut and starting positions, from which r²SCAN relaxed it, with its middle held. A reconstruction may have been missed, and no other thickness was tried.", "The values leave out spin–orbit coupling."], "caution": "Some of these results are doubtful; see the notes after them.", "structure": {"cell": {"a": 8.722}, "sites": [["Al", "4a", 0, 0, 0], ["Ta", "4b", 0.5, 0.5, 0.5], ["Ta", "24d", 0, 0.25, 0.25], ["N", "8c", 0.25, 0.25, 0.25], ["N", "24e", 0.2285, 0, 0]], "relaxed_in": "r²SCAN", "starting_structure": "an ordered model of a disordered alloy, made by putting other elements into a structure from the Materials Project or the Crystallography Open Database and relaxing it with the learned potential PET-OMat", "slab": {"atoms": 64, "thickness_A": 10.5, "surface_cell": {"a": 6.17, "b": 10.68, "gamma": 106.8}}}, "values": {"mean_surface_energy_J_per_m2": 1.67, "work_function_eV": [4.05, 3.88], "mean_tensile_surface_stress_averaged_over_directions_N_per_m": 3.3, "outer_atoms_move_out_from_slab_middle_A": [{"N": -0.18}, {"Ta": -0.27}]}, "ground_state": {"method": "r²SCAN", "program": "dft", "energy_above_hull_meV_per_atom": 373, "magnetic_order": "none"}, "notes_on_the_results": {"notes": ["Relaxed in a learned potential, the crystal itself gains a little by distorting, which may have lowered this surface energy by up to 0.12 J/m².", "The cut breaks 33.3 Ta–Ta (3.08 Å), 30.1 Ta–N (2.18 to 2.37 Å), 11.1 Al–Ta (3.08 Å) and 1.6 Al–N (1.99 Å) bonds per nm², for the two new faces together.", "Another cut of this face gives 1.53 J/m², as the mean of its two sides."]}, "run_times": {"this_property": ["The learned potential PET-OMat, first guess at the structure, which DFT may not use (16 atoms): 7 s on 4 vCPUs (Intel Xeon).", "The learned potential PET-OMat, screening and relaxations of candidate slabs, 4 runs (at most 112 atoms): from 45 s (1 face) to 3.0 min (7 faces) on 16 vCPUs, summing to 6.0 min.", "r²SCAN relaxation in a fixed cell, 5 runs (cell with vacuum): from 2.6 min (64 atoms, 30 k-points, 12 steps) to 15 min (96 atoms, 18 k-points, 27 steps) on 16 vCPUs, summing to 30 min.", "r²SCAN single point, 7 runs: from 54 s (16 atoms, 1,188 k-points) to 4.2 min (96 atoms, 36 k-points, cell with vacuum) on 16 vCPUs, summing to 17 min.", "r²SCAN single point (16 atoms, 1,386 k-points): 2.3 min on 4 vCPUs (AMD EPYC).", "Together these used 14 vCPU-hours.", "These runs were for 5 cuts of its faces together."]}}